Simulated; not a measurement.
{"formula": "Si2Te2I", "space_group": "P-1", "property": "effective masses", "method": {"name": "r²SCAN+rVV10 without spin–orbit coupling or phonons, as the bare bands' conductivity masses, averaged over each edge's carriers at 300 K", "program": "The DFT code and BoltzTraP2 26.3.1", "known_error": "In our tests against HSE06 with spin–orbit coupling, r²SCAN's mean masses were 8% off for the electrons of 12 semiconductors and 13% off for the holes of nine, which were mostly too light."}, "notes": ["A carrier's mass is the harmonic mean over directions.", "The distance to the next band is the least at one k-point, among the states within 0.1 eV of the edge.", "Spin–orbit coupling on its heavy atoms can change the masses markedly.", "Coordinates of k are in the reciprocal axes of the conventional cell.", "The remaining notes are on the crystal's structure and ground state.", "The gap in r²SCAN+rVV10 is typically 20 to 30% too narrow, by our tests."], "values": {"electron_mass_mₑ": 0.84, "electron_masses_by_direction_mₑ": {"at 15° from [1−1−1]": 0.51, "at 14° from [110]": 0.8, "at 13° from c": 2.6}, "electron_mass_within_layers_mₑ": 0.67, "electron_density_of_states_mass_mₑ": 1.4, "effective_density_of_conduction_states_at_300_K_per_cm3": 4.1e+19, "conduction_bottom_at": "near k = (−0.48, 0.47, 0.09)", "distance_to_the_next_conduction_band_eV": 0.28, "hole_mass_mₑ": 0.6, "hole_masses_by_direction_mₑ": {"at 19° from a": 0.29, "at 10° from b": 0.88, "at 11° from the normal to the ab plane": 2.1}, "hole_mass_within_layers_mₑ": 0.45, "hole_density_of_states_mass_mₑ": 0.75, "effective_density_of_valence_states_at_300_K_per_cm3": 1.6e+19, "valence_top_at": "zone-boundary point k = (0, 0.5, 0)", "distance_to_the_next_valence_band_eV": 0.68}, "structure": {"cell": {"a": 6.863, "b": 7.451, "c": 7.976, "alpha": 103.97, "beta": 89.78, "gamma": 115.48}, "sites": [["Si", "2i", 0.0275, 0.226, 0.0437], ["Si", "2i", 0.3429, 0.5212, 0.038], ["Te", "2i", 0.0918, 0.0396, 0.2464], ["Te", "2i", 0.2618, 0.6816, 0.8222], ["I", "2i", 0.4273, 0.7249, 0.3459]], "relaxed_in": "r²SCAN+rVV10", "starting_structure": "a calculated one from the Alexandria database"}, "ground_state": {"method": "r²SCAN+rVV10", "program": "dft", "energy_above_hull_meV_per_atom": 37, "magnetic_order": "none"}, "run_times": {"this_property": ["r²SCAN+rVV10 single point with band energies, 5 runs (10 atoms, 36 k-points): from 12 s (bands at 92 k-points) to 21 s (bands at 320 k-points) on 16 vCPUs (Intel Xeon), summing to 84 s.", "r²SCAN+rVV10 single point with band energies (10 atoms, 36 k-points, bands at 1 k-point): 11 s on 4 vCPUs (Intel Xeon).", "BoltzTraP2, band interpolation and Boltzmann transport (10 atoms, 3 bands, 606 irreducible k-points): 7 s on 4 vCPUs (AMD EPYC).", "Together these used 24 vCPU-minutes."]}}